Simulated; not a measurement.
{"formula": "Y6Al2O", "space_group": "Fm-3m", "property": "surface energy and work function", "of": {"face": "(1 0 0)", "terminations": ["Y4O, with Y2Al2 at 2.39 Å beneath it as cut", "Y2Al2, with Y4O at 2.39 Å beneath it as cut"]}, "method": {"name": "r²SCAN on a slab", "program": "dft", "known_error": "In our r²SCAN tests on four faces of Fe and Ni, work functions were 0.25 to 1.0 eV too low, and Fe's mean surface energy matched measurement; other magnets' are untested."}, "notes": ["The slab was started in the crystal's magnetic order, and no other was tried at the face.", "The surface stress is rough: in our test on one face of a metal, it went from 0.8 to 1.9 N/m with the mesh and the thickness.", "The cut breaks 17.5 Y–Al (3.38 to 3.39 Å), 17.5 Y–Y (3.34 to 3.42 Å) and 2.2 Y–O (2.37 Å) bonds per nm², for the two new faces together.", "The slab's two sides differ, so its energy and stress are their means, and any pair of numbers is in the order of the terminations.", "The slab is bare and stoichiometric. A learned potential (PET-OMat) chose its cut and starting positions, from which r²SCAN relaxed it, with its middle held. A reconstruction may have been missed, and no other thickness was tried."], "caution": "The crystal's structure or ground state is in some doubt; see the notes after the results.", "values": {"mean_surface_energy_J_per_m2": 1.02, "work_function_eV": [3.23, 2.79], "mean_tensile_surface_stress_averaged_over_directions_N_per_m": 1.4, "outer_atoms_move_out_from_slab_middle_A": [{"Y": -0.06, "O": 0.08}, {"Y": {"least": 0.05, "greatest": 0.21}, "Al": -0.29}]}, "structure": {"cell": {"a": 9.569}, "sites": [["Y", "24e", 0.2476, 0, 0], ["Al", "8c", 0.25, 0.25, 0.25], ["O", "4a", 0, 0, 0]], "relaxed_in": "r²SCAN", "starting_structure": "a calculated one from the Alexandria database", "slab": {"atoms": 54, "thickness_A": 14.4, "surface_cell": {"a": 6.75, "b": 13.56, "gamma": 90.0}}}, "ground_state": {"method": "r²SCAN", "program": "dft", "energy_above_hull_meV_per_atom": 77, "magnetic_order": "antiferromagnetic"}, "notes_on_the_results": {"notes": ["The remaining notes are on the crystal's structure and ground state.", "DFT often gives a metal weak moments that the real one lacks, so this one's may not be real.", "In its magnetic order, a distortion strains the crystal by up to 0.4%, which is averaged out in the structure that is given."]}, "run_times": {"this_property": ["The learned potential PET-OMat, first guess at the structure, which DFT may not use (18 atoms): 11 s on 4 vCPUs (Intel Xeon).", "The learned potential PET-OMat, screening and relaxations of candidate slabs, 4 runs: from 33 s (at most 96 atoms, 1 face) to 2.8 min (at most 96 atoms, 6 faces) on 16 vCPUs, summing to 4.6 min.", "r²SCAN relaxation in a fixed cell, 5 runs (spin-polarised, cell with vacuum): from 44 s (18 atoms, 36 k-points, 4 steps) to 10 min (72 atoms, 16 k-points, 8 steps) on 16 vCPUs (AMD EPYC), summing to 31 min.", "r²SCAN single point, 9 runs (spin-polarised): from 52 s (18 atoms, 64 k-points, cell with vacuum) to 7.6 min (72 atoms, 25 k-points, cell with vacuum) on 16 vCPUs (AMD EPYC), summing to 33 min.", "Together these used 18 vCPU-hours.", "These runs were for 5 cuts of its faces together."]}}